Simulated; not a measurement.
{"formula": "LaNiZn", "space_group": "C2/m", "property": "optical response and colour of a metal", "method": {"name": "r²SCAN", "program": "dft", "known_error": "In our tests on 21 metals, its reflectance near 633 nm missed the measured one by 4 percentage points in the median, but by 19 to 28 in copper, TiN and AuAl₂, and in an earlier test by 38 in VN."}, "notes": ["The spectrum is that of independent particles, without local fields or spin–orbit coupling. The free electrons' damping isn't calculated, but taken as 0.1 eV. The transitions between bands are smeared by 0.1 eV, and their lifetimes, which would smooth peaks and dips, are left out.", "A reflectance is a flat surface's at normal incidence, and the colour is that of its mirror reflection in daylight. They and ε are means over polarisations. The film is free-standing and has that mean ε, and the sunlight is AM1.5G. The sphere is far smaller than the wavelength, and a value for a range is a mean over photon energy.", "r²SCAN misplaces the f levels of La, so the transitions from or to them are unreliable.", "The lowest plasmon is taken as the first energy at which ε₁ rises through zero with an ε₂ under 2, or under 5 if that zero is sharp. The strongest peak of energy loss can lie far higher. Over 8 eV ε₁ often grazes zero, so the plasmon can be many eV wide, and another zero could have counted. Its energy hasn't been tested against measurement."], "values": {"unscreened_plasma_energy_of_free_electrons_eV": 3.92, "least_unscreened_plasma_energy_over_polarisations_eV": 2.88, "polarisation_of_plasmon_and_onset": "in the direction in which the crystal conducts best", "lowest_plasmon_eV": 12.23, "interband_onset_eV": null, "reflectance_percent": {"450 nm": 56, "550 nm": 54, "633 nm": 56, "650 nm": 57}, "permittivity_at_633_nm": {"ε1": -2.8, "ε2": 20}, "interband_ε2": {"0.5 eV": 73, "0.75 eV": 48, "1 eV": 30, "1.25 eV": 25, "1.5 eV": 24, "2 eV": 19, "3 eV": 14, "5 eV": 5.4}, "plasmonic_quality_−ε1/ε2_at_633_nm": 0.14, "colour_CIELAB": {"L*": 79, "a*": 2, "b*": -1, "C*": 2}, "sunlight_absorbed_by_an_opaque_piece_percent": 40, "daylight_through_a_10_nm_film_percent": 24, "width_of_hyperbolic_range_eV": 0.0, "absorption_of_a_small_sphere_in_water_um2_per_um3": {"400 to 700 nm": 16, "700 to 1350 nm": 5.5}, "mean_interband_ε2_from_800_to_2500_nm": 37}, "structure": {"cell": {"a": 10, "b": 4.069, "c": 7.069, "beta": 123.87}, "sites": [["La", "4i", 0.0656, 0, 0.3055], ["Ni", "4i", 0.3584, 0, 0.3188], ["Zn", "4i", 0.2995, 0, 0.9164]], "relaxed_in": "r²SCAN", "starting_structure": "a calculated one from the Alexandria database"}, "ground_state": {"method": "r²SCAN", "program": "dft", "energy_above_hull_meV_per_atom": 0, "magnetic_order": "none"}, "notes_on_the_results": {"notes": ["The free electrons' plasma energy is 3.92 eV (4.9 along b, 3.8 at 6° from c and 2.9 nearly perpendicular to the bc plane). The plasmon is given for light polarised in the direction in which the crystal conducts best. With the transitions between bands, the lowest plasmon lies at 12.23 eV, where that polarisation's ε₁ rises through zero and ε₂, with the free electrons' part, is 0.68.", "For light polarised in the direction in which the crystal conducts best, the ε₂ of the transitions between bands is already over 1 at 0.3 eV, the lowest energy that is looked at, so no onset is given. A clear window, in which it stays under 1 just above the plasmon, is looked for only where the plasmon lies under 5 eV.", "At 633 nm, by axis, ε is −6.0 + 24i at 22° from a, −4.1 + 16i along b and 1.8 + 18i at 12° from c. Depending on the polarisation, the reflectance runs from 50 to 61%, a contrast of 11 points.", "The absorption of a small sphere of it in water has no strong, clear peak between 0.5 and 5 eV, but rises to 95 μm² per μm³ by 5 eV. The sphere's plasmon needs ε₁ near −3.5 and a small ε₂.", "From 1.18 eV to 2.74 eV, ε₁ is negative for one polarisation and positive for another, and that is the widest of several such stretches. But to count as hyperbolic it has to be larger in size than ε₂ in both, and no such range is 0.05 eV wide. Within that stretch it comes nearest at 1.60 eV, where ε is −7.7 + 21i along b and 5.2 + 26i at 26° from a."]}, "run_times": {"this_property": ["r²SCAN single point with independent-particle optics (6 atoms, 525 k-points, 111 bands, k·p interpolation between the k-points): 4.2 min on 4 vCPUs (Intel Xeon)."]}}